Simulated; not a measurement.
{"formula": "BaLaMn2Se5", "space_group": "P4/mmm", "property": "plasma frequency and Fermi velocity", "method": {"name": "r²SCAN+rVV10", "program": "The DFT code and BoltzTraP2 26.3.1", "known_error": "In our tests on 28 metals, its plasma frequencies missed the measured ones by 13% in the median and were mostly too high, most of all in the magnets Fe and FeSn, at 1.7 and 2.6 times the measured."}, "notes": ["BoltzTraP2 interpolated the bands from 576 irreducible k-points. The sums over the Fermi surface are at 300 K, without spin–orbit coupling. The plasma frequency is Drude's, unscreened. All electrons are taken to have one mean free path λ, which isn't calculated. Correlations that make electrons heavier are left out.", "These are the figures of the magnetic order that is given, and can change much with that order.", "The remaining notes are on the crystal's structure and ground state.", "Without a U, r²SCAN+rVV10 can turn an insulating sulfide or selenide with moments into a metal, as r²SCAN did GaV₄S₈ in our tests, though most such metals had no gap in HSE06 either.", "r²SCAN+rVV10 can give a metal moments that are too large, or that the real one lacks, and can choose the wrong order."], "caution": "Some of these results are doubtful; see the notes after them.", "structure": {"cell": {"a": 4.957, "c": 9.583}, "sites": [["Ba", "1a", 0, 0, 0], ["La", "1b", 0, 0, 0.5], ["Mn", "2h", 0.5, 0.5, 0.2562], ["Se", "1c", 0.5, 0.5, 0], ["Se", "4i", 0, 0.5, 0.3045]], "relaxed_in": "r²SCAN+rVV10", "starting_structure": "a calculated one from the Open Quantum Materials Database"}, "values": {"plasma_frequency_eV": 2.52, "rms_fermi_velocity_1e5_m_per_s": 7.33, "resistivity_times_mean_free_path_1e-16_ohm_m2": 61.8, "lowest_plasma_frequency_eV": 0.14, "highest_plasma_frequency_eV": 3.09, "resistivity_times_mean_free_path_along_best_axis_1e-16_ohm_m2": 41.2, "resistivity_times_mean_free_path_along_worst_axis_1e-16_ohm_m2": null}, "ground_state": {"method": "r²SCAN+rVV10", "program": "dft", "energy_above_hull_meV_per_atom": 66, "magnetic_order": "antiferromagnetic"}, "notes_on_the_results": {"notes": ["The plasma frequency is 3.09 eV in the ab plane and 0.14 along c, with a root mean square of 2.52. On their own k-mesh, these sums have 0.12 states per eV and atom at the Fermi level.", "The resistivity times λ is 41.2 × 10⁻¹⁶ Ω m² in the ab plane and 14000 along c, with a harmonic mean of 61.8. A product of over 999 isn't given as a value, since it is only rough, and the k-mesh's noise can make it far too low.", "A plasma frequency under 0.2 eV may be mostly the k-mesh's noise.", "The remaining notes are on the crystal's structure and ground state.", "The Mn ions lie on a symmetry axis and, by a rough count from the net moment, may have their d level partly filled, and no run started from a Jahn–Teller distortion that alternates from ion to ion. So r²SCAN+rVV10 could have missed a gap that needs such a distortion, or an order of the orbitals or charges."]}, "run_times": {"this_property": ["r²SCAN+rVV10 single point with band energies, 7 runs (9 atoms, 392 k-points, spin-polarised): from 18 s (bands at 40 k-points) to 78 s (bands at 576 k-points) on 16 vCPUs (AMD EPYC), summing to 4.6 min.", "BoltzTraP2, band interpolation and Boltzmann transport, 4 runs (9 atoms, 4 bands): from 4 s (40 irreducible k-points) to 7 s (576 irreducible k-points) on 4 vCPUs (AMD EPYC), summing to 22 s.", "Together these used 75 vCPU-minutes."]}}